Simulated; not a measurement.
{"molecule": "RuH(hfac)(CO)2", "what": "The cross section and rate for the ionisation of dicarbonyl(hexafluoroacetylacetonato)hydridoruthenium by electrons, with its polarisability, in the gas", "formula": "C7H2F6O4Ru", "ligands": {"hfac": "hexafluoroacetylacetonato", "CO": "carbonyl"}, "about": "Each species is calculated as one molecule in vacuum, in its lowest form found. Molecules are chosen to fill series, and some have never been made.", "series": ["The ions of RuH(CO)2X, in the gas"], "method": {"structure": "The lowest form found of the neutral, a singlet, from starts that the learned potential OrbMol-v2 proposed. It was relaxed in ωB97X-D3(BJ), in PySCF.", "cross_section": "The binary-encounter-Bethe (BEB) model of Kim and Rudd (Phys. Rev. A 50, 3954), a formula with no fitted constant, on the binding and kinetic energies of Hartree–Fock orbitals from PySCF 2.15.1. Those are in def2-TZVP. The level with the largest share (72%) of the orbital that ωB97X-D3(BJ)'s ion lacks is moved to ωB97M-V's vertical ionisation energy, as is any that lies above that, and the others keep Hartree–Fock's energies, which are often too deep. The rates depend strongly on those levels, so they're rougher than the peak. It's the total over all the ions that a collision gives, but leaves out excitation followed by autoionisation. Orbitals of like energies are listed together. Atoms beyond Ne have that basis uncontracted, and SBKJC core potentials, after Huo and Kim (Chem. Phys. Lett. 319, 576). Ionisation from those cores is left out.", "on_G₀W₀'s_levels": "The same sum, on ωB97X-D3(BJ)'s orbitals in that basis, with their binding energies from PySCF's G₀W₀ (density-fitted, by analytic continuation), and with no level moved. Each estimates a band of the photoelectron spectrum, without spin–orbit coupling, though beyond about 20 eV a real band often breaks up into satellites. Levels that DFT puts deeper than 40 eV only keep DFT's energies, and are marked so. A level's make-up is Löwdin's, in the free atoms' orbitals.", "dipole_and_polarisability": "ωB97M-V without its VV10 term, in PySCF, with all electrons in x2c-TZVPPall and diffuse functions. The polarisability is the electronic part alone, from the dipole in small static fields."}, "checks_against_measurements": ["On 1 measured peak cross section of a transition metal's compound, BEB on Hartree–Fock's levels is off by 0.30 Å² (2.0%), but that is too few to judge. BEB on G₀W₀'s levels is off by 9.7%.", "The rates, and the cross sections away from the peak, aren't checked.", "On 23 measured first photoelectron bands of transition metals' compounds (mostly closed shells), G₀W₀ is off by a mean of 0.25 eV (2.6%) and at most 0.7 eV, which passes the limit of 5% that was set beforehand. Their deeper levels aren't checked.", "On 16 measured polarisabilities (of hydrides, halides, three metallocenes and OsO4), ωB97M-V is off by a mean of 0.31 Å³ (3.6%), which passes the limit of 6% that was set beforehand, as do its trends. It had no case like this one, so this counts as unchecked."], "vertical_ionisation_energy_eV": {"ωB97M-V": 9.43, "PBE0-D3(BJ)": 9.3, "r²SCAN-D4": 9.19, "B2GP-PLYP-D3(BJ)": 9.72}, "Hartree–Fock_orbitals_[binding_eV,kinetic_eV,electrons]": [[10.4, 45.5, 2, "moved to the ionisation energy"], [11.8, 66.3, 4], [12.0, 59.4, 2], [13.2, 33.7, 2], [13.3, 66.9, 2], [14.7, 62.6, 2], [16.1, 54.8, 2], [16.6, 55.5, 2], [17.1, 49.8, 2], [17.2, 69.3, 2], [17.5, 56.4, 2], [18.1, 54.3, 8], [18.2, 94.5, 4], [18.4, 58.2, 2], [18.6, 88.6, 8], [19.0, 55.7, 2], [19.5, 74.9, 2], [19.8, 83.3, 6], [20.3, 68.0, 2], [21.4, 63.6, 4], [22.5, 68.3, 4], [22.9, 74.5, 8], [24.0, 60.5, 2], [25.1, 68.4, 2], [27.3, 68.9, 2], [28.5, 64.0, 2], [30.4, 50.0, 2], [39.1, 71.1, 4], [41.5, 77.6, 4], [45.0, 105.1, 8], [47.6, 91.1, 4], [61.2, 59.6, 6], [88.6, 37.2, 2], [309.4, 436.0, 10], [313.8, 436.5, 4], [561.6, 794.4, 8], [717.2, 1013.4, 12]], "BEB_cross_section_Å²": {"10 eV": 0.0681, "12 eV": 0.342, "15 eV": 1.4, "20 eV": 4.09, "30 eV": 11.4, "50 eV": 19.6, "70 eV": 23.0, "100 eV": 24.4, "200 eV": 21.9, "500 eV": 14.2, "1000 eV": 8.98}, "its_peak": {"eV": 106, "Å²": 24.4}, "BEB_rate_coefficient_for_Maxwellian_electrons_m³_per_s": {"kT = 2 eV": {"value": 2.4e-16, "with_the_methods'_highest_and_lowest_ionisation_energies": [2.2e-16, 2.6e-16]}, "kT = 3 eV": {"value": 2.2e-15, "with_the_methods'_highest_and_lowest_ionisation_energies": [2e-15, 2.3e-15]}, "kT = 5 eV": {"value": 1.7e-14, "with_the_methods'_highest_and_lowest_ionisation_energies": [1.6e-14, 1.7e-14]}, "kT = 10 eV": {"value": 1.1e-13, "with_the_methods'_highest_and_lowest_ionisation_energies": [1.1e-13, 1.1e-13]}}, "on_G₀W₀'s_levels": {"G₀W₀_levels_[binding_eV,kinetic_eV,electrons,make-up]": [[9.5, 55.7, 2, "34% O 2p, 32% C 2p"], [9.9, 66.0, 4, "73% Ru 4d"], [10.5, 52.6, 2, "50% Ru 4d, 31% C 2p"], [11.5, 69.4, 2, "57% O 2p, 23% C 2p"], [12.5, 56.4, 2, "39% O 2p, 20% Ru 4d"], [12.8, 46.6, 2, "33% Ru 4d, 31% H 1s"], [14.4, 66.4, 2, "53% O 2p, 27% F 2p"], [14.9, 67.1, 2, "37% F 2p, 24% C 2p"], [15.0, 76.7, 2, "54% F 2p, 22% O 2p"], [15.5, 82.2, 2, "74% F 2p"], [15.6, 96.1, 4, "100% F 2p"], [15.8, 60.0, 2, "57% O 2p, 20% C 2p"], [16.0, 67.1, 4, "43% F 2p, 22% O 2p"], [16.1, 85.5, 6, "81% F 2p"], [16.3, 53.1, 4, "60% O 2p, 30% C 2p"], [16.4, 63.0, 2, "37% O 2p, 23% F 2p"], [16.8, 56.6, 4, "35% O 2p, 27% C 2p"], [17.0, 75.2, 6, "72% F 2p"], [17.3, 81.7, 2, "92% F 2p"], [17.7, 60.2, 2, "42% O 2p, 30% C 2p"], [18.6, 60.3, 2, "45% O 2p"], [18.8, 63.7, 2, "35% F 2p, 32% C 2p"], [19.5, 66.3, 4, "38% O 2p, 22% C 2s"], [20.6, 75.2, 8, "69% F 2p"], [21.2, 60.8, 2, "42% F 2p, 37% C 2p"], [22.3, 71.9, 2, "47% F 2p, 22% C 2p"], [24.0, 70.5, 2, "35% F 2p, 22% C 2s"], [24.8, 64.5, 2, "30% C 2p, 26% C 2s"], [25.8, 51.0, 2, "48% C 2s, 31% C 2p"], [33.0, 72.0, 4, "57% O 2s"], [35.1, 78.7, 4, "57% O 2s"], [38.4, 105.4, 8, "82% F 2s"], [40.0, 89.3, 4, "68% F 2s, 21% C 2s", "DFT's"], [54.3, 60.0, 6, "97% Ru 4p", "DFT's"], [77.7, 37.4, 2, "94% Ru 4s", "DFT's"], [282.9, 435.4, 10, "99% C 1s", "DFT's"], [287.1, 435.9, 4, "100% C 1s", "DFT's"], [525.0, 793.8, 8, "100% O 1s", "DFT's"], [675.3, 1012.8, 12, "100% F 1s", "DFT's"]], "BEB_cross_section_Å²": {"10 eV": 0.0639, "12 eV": 0.775, "15 eV": 2.29, "20 eV": 6.72, "30 eV": 15.7, "50 eV": 24.9, "70 eV": 28.4, "100 eV": 29.6, "200 eV": 26.1, "500 eV": 16.7, "1000 eV": 10.5}, "its_peak": {"eV": 100, "Å²": 29.6}, "BEB_rate_coefficient_for_Maxwellian_electrons_m³_per_s": {"kT = 2 eV": 4.2e-16, "kT = 3 eV": 3.6e-15, "kT = 5 eV": 2.6e-14, "kT = 10 eV": 1.6e-13}, "agreement": "Its first level, at 9.51 eV, is 1% above ωB97M-V's vertical ionisation energy without its spin–orbit shift. Its peak is 21% above that on Hartree–Fock's levels, and its rate at kT = 3 eV is 66% above theirs."}, "in_ωB97M-V": {"dipole_moment_D": 0.65, "mean_polarisability_Å³": 20.9}, "atoms_in_ωB97X-D3(BJ)_Å": "Ru 0.000 0.000 0.000; H -0.041 0.560 -1.428; F 2.685 -3.921 0.054; C 1.919 -3.786 -1.038; F 2.683 -3.310 -2.032; F 1.486 -5.005 -1.395; C 0.758 -2.807 -0.748; O 1.161 -1.661 -0.416; C -0.560 -3.264 -0.860; C -1.651 -2.445 -0.553; C -3.079 -3.030 -0.647; F -3.081 -4.324 -1.000; F -3.792 -2.350 -1.557; F -3.697 -2.923 0.538; O -1.645 -1.240 -0.185; H -0.739 -4.292 -1.165; C -1.093 1.454 0.424; O -1.772 2.341 0.655; C 1.523 1.064 0.194; O 2.458 1.712 0.278", "run_times": ["ωB97X-D3(BJ) relaxations of a neutral species, with its vibrations, and its single points in four functionals and with spin–orbit coupling, and its ions at that structure, its Hartree–Fock orbitals and its dipole in small fields, in PySCF (20 atoms): 3,704 s on 16 vCPUs (AMD EPYC).", "ωB97X-D3(BJ) single points of a neutral and its cation, with the neutral's Hartree–Fock orbitals and G0W0 levels, in PySCF (20 atoms): 961 s on 32 vCPUs (AMD EPYC)."]}